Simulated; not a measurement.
{"formula": "ScCo4Sn", "space_group": "F-43m", "property": "optical response and colour of a metal", "method": {"name": "r²SCAN", "program": "dft", "known_error": "In our tests on 21 metals, its reflectance near 633 nm missed the measured one by 4 percentage points in the median, but by 19 to 28 in copper, TiN and AuAl₂, and in an earlier test by 38 in VN."}, "notes": ["The spectrum is that of independent particles, without local fields or spin–orbit coupling. The free electrons' damping isn't calculated, but taken as 0.1 eV. The transitions between bands are smeared by 0.1 eV, and their lifetimes, which would smooth peaks and dips, are left out.", "A reflectance is a flat surface's at normal incidence, and the colour is that of its mirror reflection in daylight. They and ε are means over polarisations. The film is free-standing and has that mean ε, and the sunlight is AM1.5G. The sphere is far smaller than the wavelength, and a value for a range is a mean over photon energy.", "These are the figures of the magnetic order that is given, and can change much with that order. The plasma energy and colour can be far off if the moments are false.", "The lowest plasmon is taken as the first energy at which ε₁ rises through zero with an ε₂ under 2, or under 5 if that zero is sharp. The strongest peak of energy loss can lie far higher. Over 8 eV ε₁ often grazes zero, so the plasmon can be many eV wide, and another zero could have counted. Its energy hasn't been tested against measurement.", "The remaining notes are on the crystal's structure and ground state.", "r²SCAN puts the magnetic metals Cr, Fe and Co too low in energy beside many of their compounds, so one that has been made can seem unstable, most of all where that element is among its competing phases.", "r²SCAN can give a metal moments that are too large, or that the real one lacks, and can choose the wrong order."], "structure": {"cell": {"a": 6.932}, "sites": [["Sc", "4a", 0, 0, 0], ["Co", "16e", 0.6261, 0.6261, 0.6261], ["Sn", "4c", 0.25, 0.25, 0.25]], "relaxed_in": "r²SCAN", "starting_structure": "a calculated one from the Alexandria database"}, "values": {"unscreened_plasma_energy_of_free_electrons_eV": 2.57, "lowest_plasmon_eV": 15.48, "interband_onset_eV": null, "reflectance_percent": {"450 nm": 58, "550 nm": 63, "633 nm": 68, "650 nm": 68}, "permittivity_at_633_nm": {"ε1": -8.5, "ε2": 42}, "interband_ε2": {"0.5 eV": 31, "0.75 eV": 34, "1 eV": 31, "1.25 eV": 30, "1.5 eV": 37, "2 eV": 38, "3 eV": 15, "5 eV": 8.6}, "plasmonic_quality_−ε1/ε2_at_633_nm": 0.2, "colour_CIELAB": {"L*": 84, "a*": 2, "b*": 5, "C*": 5}, "sunlight_absorbed_by_an_opaque_piece_percent": 40, "daylight_through_a_10_nm_film_percent": 15, "absorption_of_a_small_sphere_in_water_um2_per_um3": {"400 to 700 nm": 12, "700 to 1350 nm": 2.6}, "mean_interband_ε2_from_800_to_2500_nm": 32}, "ground_state": {"method": "r²SCAN", "program": "dft", "energy_above_hull_meV_per_atom": 56, "magnetic_order": "ferromagnetic"}, "notes_on_the_results": {"notes": ["The mean ε₁ first rises through zero at 0.40 eV, but with an ε₂ of 39 that is too damped to count as a plasmon. The lowest zero that is sharp, or has little loss, is the plasmon at 15.48 eV.", "Up to 8 eV, the mean ε₂ of the transitions between bands has a local peak of 53 at 1.8 eV. It is already over 1 at 0.3 eV, the lowest energy that is looked at, so no onset is given. A clear window, in which it stays under 1 just above the plasmon, is looked for only where the plasmon lies under 5 eV.", "The absorption of a small sphere of it in water has no strong, clear peak between 0.5 and 5 eV, but rises to 62 μm² per μm³ by 5 eV. The sphere's plasmon needs ε₁ near −3.5 and a small ε₂."]}, "run_times": {"this_property": ["r²SCAN single point with independent-particle optics (6 atoms, 1,024 k-points, 103 bands, k·p interpolation between the k-points, spin-polarised): 2.4 min on 4 vCPUs (Intel Xeon)."]}}